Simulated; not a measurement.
{"formula": "Ba3Y2TcO9", "space_group": "P-3m1", "property": "electric field gradients and quadrupole couplings", "method": {"name": "r²SCAN", "program": "dft", "known_error": "In our tests on 74 crystals, none a known magnet or with a U, 83 quadrupole couplings lay typically 10% from the measured ones, but small ones can be far off, and in four salts with nearly degenerate d orbitals Fe's Mössbauer splittings were mostly 1.6 to 3 times too large."}, "notes": ["The gradients are for atoms at rest. Vzz is the tensor's principal value of largest size. A coupling is the size of eQVzz/h, for the isotope's tabulated quadrupole moment Q (Stone, IAEA, INDC(NDS)-0833, 2021). A site's number counts its element's sites in the structure's order.", "The gradients are those of the magnetic state, whose order, uneven filling of the orbitals or slight distortion can give a site a gradient or an asymmetry that the structure's symmetry forbids. Where it makes a site's atoms differ, the largest is given. An NQR line leaves out the hyperfine field of that order, which would split it.", "The remaining notes are on the crystal's structure and ground state.", "Without a U, r²SCAN can turn an insulating oxide or halide with moments into a metal.", "r²SCAN can give a metal moments that are too large, or that the real one lacks, and can choose the wrong order."], "caution": "Some of these results are doubtful; see the notes after them.", "structure": {"cell": {"a": 6.026, "c": 7.335}, "sites": [["Ba", "1a", 0, 0, 0], ["Ba", "2d", "1/3", "2/3", 0.317], ["Y", "2d", "1/3", "2/3", 0.8278], ["Tc", "1b", 0, 0, 0.5], ["O", "3e", 0.5, 0, 0], ["O", "6i", 0.1517, 0.8483, 0.6476]], "relaxed_in": "r²SCAN", "starting_structure": "a guess, made by putting other elements into another crystal's structure, and relaxing or resizing it with learned potentials"}, "values": {"sites": {"Ba1": {"Vzz_1e21_V_per_m2": 3.21, "asymmetry": 0.0, "isotope": "137Ba", "quadrupole_coupling_size_MHz": 18.3, "highest_NQR_line_MHz": 9.17}, "Ba2": {"Vzz_1e21_V_per_m2": -4.15, "asymmetry": 0.0, "isotope": "137Ba", "quadrupole_coupling_size_MHz": 23.7, "highest_NQR_line_MHz": 11.8}, "Y": {"Vzz_1e21_V_per_m2": -0.58, "asymmetry": 0.0}, "Tc": {"Vzz_1e21_V_per_m2": -11.6, "asymmetry": 0.0, "isotope": "99Tc", "quadrupole_coupling_size_MHz": 36.2, "highest_NQR_line_MHz": 6.03}, "O1": {"Vzz_1e21_V_per_m2": -3.65, "asymmetry": 0.06, "Vzz_axis": "towards a neighbouring Y", "isotope": "17O", "quadrupole_coupling_size_MHz": 2.26, "highest_NQR_line_MHz": 0.677}, "O2": {"Vzz_1e21_V_per_m2": -1.98, "asymmetry": 0.67, "Vzz_axis": "at 85° to its shortest bond (to Tc)", "isotope": "17O", "quadrupole_coupling_size_MHz": 1.23, "highest_NQR_line_MHz": 0.342}}}, "ground_state": {"method": "r²SCAN", "program": "dft", "energy_above_hull_meV_per_atom": 9, "magnetic_order": "ferromagnetic", "kind_of_order_is_decided_in_this_method": false}, "notes_on_the_results": {"notes": ["By Löwdin's projections, O1's p orbital along the axis of Vzz holds 1.69 electrons, and the two across it 1.65 each on average; O2's p orbital along the axis of Vzz holds 1.68 electrons, and the two across it 1.62 each on average. These counts move charge from anions to cations, so they compare only between sites with like neighbours, and to about 0.03 electron. In our tests an imbalance of under 0.2 electron followed the gradient poorly.", "At Ba1, Ba2, Y and Tc, a coarser mesh of k-points may change the gradient by up to a quarter, or by 0.04 × 10²¹ V/m² where it is small.", "The remaining notes are on the crystal's structure and ground state.", "The magnetic order is undecided, since the lowest states are too close to rank with confidence.", "The Tc ions lie on a symmetry axis and, by a rough count from the net moment, may have their d level partly filled. Uniform strains that split it led to no clearly lower state, but no run started from a Jahn–Teller distortion that alternates from ion to ion. So r²SCAN could have missed a gap that needs such a distortion, or an order of the orbitals or charges."]}, "run_times": {"this_property": ["r²SCAN single point with electric field gradients, 2 runs (15 atoms, spin-polarised): 30 s (448 k-points) and 3.3 min (972 k-points) on 16 vCPUs.", "r²SCAN single point (15 atoms, 8×8×8 k-mesh, spin-polarised): 2.1 min on 16 vCPUs (AMD EPYC).", "Together these used 94 vCPU-minutes."]}}